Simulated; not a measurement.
{"formula": "Mn3Al", "space_group": "I4/mmm", "property": "plasma frequency and Fermi velocity", "method": {"name": "r²SCAN", "program": "The DFT code and BoltzTraP2 26.3.1", "known_error": "In our tests on 28 metals, its plasma frequencies missed the measured ones by 13% in the median and were mostly too high, most of all in the magnets Fe and FeSn, at 1.7 and 2.6 times the measured."}, "notes": ["BoltzTraP2 interpolated the bands from 330 irreducible k-points. The sums over the Fermi surface are at 300 K, without spin–orbit coupling. The plasma frequency is Drude's, unscreened. All electrons are taken to have one mean free path λ, which isn't calculated. Correlations that make electrons heavier are left out.", "These are the figures of the magnetic order that is given, and can change much with that order.", "The remaining notes are on the crystal's structure and ground state.", "r²SCAN can give a metal moments that are too large, or that the real one lacks, and can choose the wrong order.", "r²SCAN's large moments on Mn made several metals' volumes over 5% too large in our tests."], "caution": "The crystal's structure or ground state is in some doubt; see the notes after the results.", "structure": {"cell": {"a": 3.84, "c": 7.268}, "sites": [["Mn", "2a", 0, 0, 0], ["Mn", "4d", 0, 0.5, 0.25], ["Al", "2b", 0, 0, 0.5]], "relaxed_in": "r²SCAN", "starting_structure": "a calculated one from the Alexandria database"}, "values": {"plasma_frequency_eV": 3.18, "rms_fermi_velocity_1e5_m_per_s": 3.1, "resistivity_times_mean_free_path_1e-16_ohm_m2": 16.3, "lowest_plasma_frequency_eV": 2.94, "highest_plasma_frequency_eV": 3.62, "resistivity_times_mean_free_path_along_best_axis_1e-16_ohm_m2": 15.8, "resistivity_times_mean_free_path_along_worst_axis_1e-16_ohm_m2": 16.5, "spin_polarisation_of_current_percent": -72}, "ground_state": {"method": "r²SCAN", "program": "dft", "energy_above_hull_meV_per_atom": 0, "magnetic_order": "ferrimagnetic"}, "notes_on_the_results": {"notes": ["The plasma frequency is 2.94 eV in the ab plane and 3.62 along c, with a root mean square of 3.18.", "The resistivity times λ is 16.5 × 10⁻¹⁶ Ω m² in the ab plane and 15.8 along c, with a harmonic mean of 16.3.", "The mean plasma frequency is 1.20 eV for the majority spin and 2.95 eV for the minority spin, which add in squares. In these sums the two spins have 0.05 and 0.49 states per eV and atom, with root-mean-square velocities of 3.79 and 3.02 × 10⁵ m/s. With one relaxation time, the current's spin polarisation is 72%, in favour of the minority spin.", "The remaining notes are on the crystal's structure and ground state.", "The crystal's relaxation moved far from the starting structure.", "The crystal's relaxation began in space group Immm with 4 atoms in the primitive cell, and ended within 0.03 Å of the higher symmetry of space group I4/mmm."]}, "run_times": {"this_property": ["r²SCAN single point with band energies, 3 runs (4 atoms, 3,888 k-points, spin-polarised): from 10 s (bands at 163 k-points) to 13 s (bands at 320 k-points) on 16 vCPUs (AMD EPYC), summing to 35 s.", "BoltzTraP2, band interpolation and Boltzmann transport, 2 runs (4 atoms, 10 bands): 13 s (330 irreducible k-points) and 14 s (163 irreducible k-points) on 4 vCPUs (AMD EPYC).", "Together these used 11 vCPU-minutes."]}}